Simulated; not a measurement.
{"series": "Ions by the loss of H from CoHL (L neutral), in the gas", "what_changes": "the ligand L", "about": "These values are gathered from the members' own records, and the series may have further members that aren't given here. A pair of members is compared in the methods that have both. The methods disagree on it if two put it in opposite orders, each by more than any stated margin, and it's otherwise too close to tell if one is within that margin. Signs are counted likewise. A percentage is null where the mean size is within the margin. Agreement between methods doesn't show that they're right.", "quantities": [{"quantity": "the threshold at 0 K of dissociative attachment, with the electron on what is lost, in eV", "methods_and_checks": ["A threshold is the least energy that an electron has to bring for the parts at rest, with no barrier or resonance calculated, and a negative one means that the step gives out energy. Single points in PySCF, in a triple-zeta basis with diffuse functions (quadruple zeta for CCSD(T)), on ωB97X-D3(BJ) structures, with a shared spin–orbit shift and, unless the value is vertical, zero-point energy. A member may never have been made. Each ion has the lowest form that any start reached. Other isomers weren't searched for, and may lie lower. Thresholds of attachment aren't checked against measurements."], "members": [{"member": "e⁻ + CoH(cod) → Co(cod) + H⁻ (L = cod, 1,5-cyclooctadiene)", "note": "The methods disagree on the spin of CoH(cod): the singlet is lower in B2GP-PLYP-D3(BJ), by up to 0.25 eV. The relaxed CoH(cod) is taken as the triplet in every method. In the reference determinant of B2GP-PLYP-D3(BJ), CoH(cod) is a mixture of spins (⟨S²⟩ is 2.61, against 2.00 for a pure triplet), which makes B2GP-PLYP-D3(BJ) less sure. Its own record has more doubts.", "ωB97M-V": 2.05, "PBE0-D3(BJ)": 2.02, "r²SCAN-D4": 1.82, "B2GP-PLYP-D3(BJ)": 1.95}, {"member": "e⁻ + CoH(chd) → Co(chd) + H⁻ (L = chd, 1,3-cyclohexadiene)", "note": "The methods disagree on the spin of Co(chd): the doublet is lower in B2GP-PLYP-D3(BJ), by up to 0.10 eV. The relaxed Co(chd) is taken as the quartet in every method. In the reference determinant of CCSD(T), CoH(chd) is a mixture of spins (⟨S²⟩ is 2.37, against 2.00 for a pure triplet), which makes CCSD(T) and B2GP-PLYP-D3(BJ) less sure. Its own record has more doubts.", "ωB97M-V": 2.49, "PBE0-D3(BJ)": 2.43, "r²SCAN-D4": 2.44, "B2GP-PLYP-D3(BJ)": 2.59, "CCSD(T)": 2.42}, {"member": "e⁻ + CoH(CO) → Co(CO) + H⁻ (L = CO, carbonyl)", "note": "In ωB97M-V, Co(CO) is a mixture of spins (⟨S²⟩ is 0.99, against 0.75 for a pure doublet), and no energy is corrected for that.", "ωB97M-V": 2.3, "PBE0-D3(BJ)": 2.41, "r²SCAN-D4": 2.29, "B2GP-PLYP-D3(BJ)": 2.69, "CCSD(T)": 2.24}], "agreement": {"margin": 0.05, "all methods": {"on_each_member's_sign": {"agree": 3, "disagree": 0}, "on_each_pair's_order": {"agree": 2, "disagree": 1}}, "PBE0-D3(BJ) against ωB97M-V": {"on_each_member's_sign": {"agree": 3, "disagree": 0}, "on_each_pair's_order": {"agree": 2, "disagree": 0, "too_close_to_tell": 1}, "mean_difference": 0.00667, "mean_absolute_difference_as_percent_of_the_mean_size": 2.9, "mean_absolute_difference_in_changes_between_members_as_percent_of_their_mean_size": 38.6}, "r²SCAN-D4 against ωB97M-V": {"on_each_member's_sign": {"agree": 3, "disagree": 0}, "on_each_pair's_order": {"agree": 3, "disagree": 0}, "mean_difference": -0.0967, "mean_absolute_difference_as_percent_of_the_mean_size": 4.2, "mean_absolute_difference_in_changes_between_members_as_percent_of_their_mean_size": 50.0}, "B2GP-PLYP-D3(BJ) against ωB97M-V": {"on_each_member's_sign": {"agree": 3, "disagree": 0}, "on_each_pair's_order": {"agree": 2, "disagree": 1}, "mean_difference": 0.13, "mean_absolute_difference_as_percent_of_the_mean_size": 8.6, "mean_absolute_difference_in_changes_between_members_as_percent_of_their_mean_size": 111.4}, "CCSD(T) against ωB97M-V": {"on_each_member's_sign": {"agree": 2, "disagree": 0}, "on_each_pair's_order": {"agree": 1, "disagree": 0}, "mean_difference": -0.065, "mean_absolute_difference_as_percent_of_the_mean_size": 2.7, "mean_absolute_difference_in_changes_between_members_as_percent_of_their_mean_size": 5.3}}}, {"quantity": "the threshold at 0 K of dissociative ionisation, in eV", "methods_and_checks": ["A threshold is the least energy that an electron has to bring for the parts at rest, with no barrier or resonance calculated, and a negative one means that the step gives out energy. Single points in PySCF, in a triple-zeta basis with diffuse functions (quadruple zeta for CCSD(T)), on ωB97X-D3(BJ) structures, with a shared spin–orbit shift and, unless the value is vertical, zero-point energy. A member may never have been made. Each ion has the lowest form that any start reached. Other isomers weren't searched for, and may lie lower. The check that follows covers only the members that are marked as within it. On 16 measured thresholds of dissociative ionisation (of halomethanes, three hydrides and three carbonyls), ωB97M-V is off by a mean of 0.25 eV (2.1%), which passes the limit of 3% that was set beforehand, as do its trends."], "members": [{"member": "e⁻ + CoH(cod) → Co(cod)⁺ + H + 2 e⁻ (L = cod, 1,5-cyclooctadiene)", "note": "The methods disagree on the spin of CoH(cod): the singlet is lower in B2GP-PLYP-D3(BJ), by up to 0.25 eV. The relaxed CoH(cod) is taken as the triplet in every method. The double hybrid lies 0.69 eV outside the other functionals' range for this value. Either side may be wrong, as where one determinant describes a species badly. Its own record has more doubts.", "ωB97M-V": 7.93, "PBE0-D3(BJ)": 7.86, "r²SCAN-D4": 8.14, "B2GP-PLYP-D3(BJ)": 7.16}, {"member": "e⁻ + CoH(chd) → Co(chd)⁺ + H + 2 e⁻ (L = chd, 1,3-cyclohexadiene)", "note": "In the reference determinant of CCSD(T), CoH(chd) is a mixture of spins (⟨S²⟩ is 2.37, against 2.00 for a pure triplet), which makes CCSD(T) and B2GP-PLYP-D3(BJ) less sure.", "ωB97M-V": 8.78, "PBE0-D3(BJ)": 8.82, "r²SCAN-D4": 9.15, "B2GP-PLYP-D3(BJ)": 8.25, "CCSD(T)": 8.93}, {"member": "e⁻ + CoH(CO) → Co(CO)⁺ + H + 2 e⁻ (L = CO, carbonyl)", "ωB97M-V": 9.68, "PBE0-D3(BJ)": 9.78, "r²SCAN-D4": 10.24, "B2GP-PLYP-D3(BJ)": 9.85, "CCSD(T)": 9.9}], "agreement": {"margin": 0.05, "all methods": {"on_each_member's_sign": {"agree": 3, "disagree": 0}, "on_each_pair's_order": {"agree": 3, "disagree": 0}}, "PBE0-D3(BJ) against ωB97M-V": {"on_each_member's_sign": {"agree": 3, "disagree": 0}, "on_each_pair's_order": {"agree": 3, "disagree": 0}, "mean_difference": 0.0233, "mean_absolute_difference_as_percent_of_the_mean_size": 0.8, "mean_absolute_difference_in_changes_between_members_as_percent_of_their_mean_size": 9.7}, "r²SCAN-D4 against ωB97M-V": {"on_each_member's_sign": {"agree": 3, "disagree": 0}, "on_each_pair's_order": {"agree": 3, "disagree": 0}, "mean_difference": 0.38, "mean_absolute_difference_as_percent_of_the_mean_size": 4.3, "mean_absolute_difference_in_changes_between_members_as_percent_of_their_mean_size": 20.0}, "B2GP-PLYP-D3(BJ) against ωB97M-V": {"on_each_member's_sign": {"agree": 3, "disagree": 0}, "on_each_pair's_order": {"agree": 3, "disagree": 0}, "mean_difference": -0.377, "mean_absolute_difference_as_percent_of_the_mean_size": 5.6, "mean_absolute_difference_in_changes_between_members_as_percent_of_their_mean_size": 53.7}, "CCSD(T) against ωB97M-V": {"on_each_member's_sign": {"agree": 2, "disagree": 0}, "on_each_pair's_order": {"agree": 1, "disagree": 0}, "mean_difference": 0.185, "mean_absolute_difference_as_percent_of_the_mean_size": 2.0, "mean_absolute_difference_in_changes_between_members_as_percent_of_their_mean_size": 7.8}}}, {"quantity": "the threshold at 0 K of dissociative attachment, with the electron on what remains, in eV", "methods_and_checks": ["A threshold is the least energy that an electron has to bring for the parts at rest, with no barrier or resonance calculated, and a negative one means that the step gives out energy. Single points in PySCF, in a triple-zeta basis with diffuse functions (quadruple zeta for CCSD(T)), on ωB97X-D3(BJ) structures, with a shared spin–orbit shift and, unless the value is vertical, zero-point energy. A member may never have been made. Each ion has the lowest form that any start reached. Other isomers weren't searched for, and may lie lower. Thresholds of attachment aren't checked against measurements."], "members": [{"member": "e⁻ + CoH(cod) → Co(cod)⁻ + H (L = cod, 1,5-cyclooctadiene)", "note": "The methods disagree on the spin of CoH(cod): the singlet is lower in B2GP-PLYP-D3(BJ), by up to 0.25 eV. The relaxed CoH(cod) is taken as the triplet in every method. In the reference determinant of B2GP-PLYP-D3(BJ), CoH(cod) is a mixture of spins (⟨S²⟩ is 2.61, against 2.00 for a pure triplet), which makes B2GP-PLYP-D3(BJ) less sure. Its own record has more doubts.", "ωB97M-V": 2.82, "PBE0-D3(BJ)": 2.46, "r²SCAN-D4": 2.32, "B2GP-PLYP-D3(BJ)": 2.52}, {"member": "e⁻ + CoH(chd) → Co(chd)⁻ + H (L = chd, 1,3-cyclohexadiene)", "note": "The methods disagree on the spin of Co(chd)⁻: the triplet is lower in ωB97M-V, by up to 0.06 eV. The relaxed Co(chd)⁻ is taken as the quintet in every method. In the reference determinant of CCSD(T), CoH(chd) is a mixture of spins (⟨S²⟩ is 2.37, against 2.00 for a pure triplet), which makes CCSD(T) and B2GP-PLYP-D3(BJ) less sure.", "ωB97M-V": 2.76, "PBE0-D3(BJ)": 2.5, "r²SCAN-D4": 2.61, "B2GP-PLYP-D3(BJ)": 2.44, "CCSD(T)": 2.57}, {"member": "e⁻ + CoH(CO) → Co(CO)⁻ + H (L = CO, carbonyl)", "note": "ωB97M-V is 0.46 eV from CCSD(T) for this value, so the main value is unsure. In ωB97M-V, Co(CO)⁻ is a mixture of spins (⟨S²⟩ is 2.25, against 2.00 for a pure triplet), and no energy is corrected for that.", "ωB97M-V": 2.45, "PBE0-D3(BJ)": 2.18, "r²SCAN-D4": 1.97, "B2GP-PLYP-D3(BJ)": 2.39, "CCSD(T)": 1.99}], "agreement": {"margin": 0.05, "all methods": {"on_each_member's_sign": {"agree": 3, "disagree": 0}, "on_each_pair's_order": {"agree": 1, "disagree": 1, "too_close_to_tell": 1}}, "PBE0-D3(BJ) against ωB97M-V": {"on_each_member's_sign": {"agree": 3, "disagree": 0}, "on_each_pair's_order": {"agree": 2, "disagree": 0, "too_close_to_tell": 1}, "mean_difference": -0.297, "mean_absolute_difference_as_percent_of_the_mean_size": 11.1, "mean_absolute_difference_in_changes_between_members_as_percent_of_their_mean_size": 27.0}, "r²SCAN-D4 against ωB97M-V": {"on_each_member's_sign": {"agree": 3, "disagree": 0}, "on_each_pair's_order": {"agree": 2, "disagree": 1}, "mean_difference": -0.377, "mean_absolute_difference_as_percent_of_the_mean_size": 14.1, "mean_absolute_difference_in_changes_between_members_as_percent_of_their_mean_size": 94.6}, "B2GP-PLYP-D3(BJ) against ωB97M-V": {"on_each_member's_sign": {"agree": 3, "disagree": 0}, "on_each_pair's_order": {"agree": 2, "disagree": 0, "too_close_to_tell": 1}, "mean_difference": -0.227, "mean_absolute_difference_as_percent_of_the_mean_size": 8.5, "mean_absolute_difference_in_changes_between_members_as_percent_of_their_mean_size": 70.3}, "CCSD(T) against ωB97M-V": {"on_each_member's_sign": {"agree": 2, "disagree": 0}, "on_each_pair's_order": {"agree": 1, "disagree": 0}, "mean_difference": -0.325, "mean_absolute_difference_as_percent_of_the_mean_size": 12.5, "mean_absolute_difference_in_changes_between_members_as_percent_of_their_mean_size": 87.1}}}]}